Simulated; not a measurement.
{"step": "Al(N(CH3)3)* → Al* + N(CH3)3*", "covered_by": "AlF*, 12 in the cell, or 11.9 a nm²", "face": "Rh(111)", "about": "Part of a network of reactions for the thermal atomic layer deposition of Rh on itself. The slab was cut from the crystal at rev-vdW-DF2's lattice (a = 3.811 Å), and is 6.6 Å thick, with its lowest 50% of atoms held. In rev-vdW-DF2's tests of this slab with Cl, CO and an adatom, a finer k-mesh than the energies' moved an energy of adsorption by up to 0.01 eV (0.6%), a wider cell (where the site was the same) by 0.04 eV (2.1%), and more held layers by 0.06 eV (3.0%), where the percentages are of those energies' mean size. The clean slab has no moment in rev-vdW-DF2, but r²SCAN+rVV10 has a magnetic state that is 3 meV an atom lower, which isn't used.", "method": "Plane-wave PAW DFT in our DFT code. rev-vdW-DF2 made the structures and vibrations, from starts that learned potentials proposed, and r²SCAN+rVV10, optB88-vdW and RPBE are single points on those structures. optB88-vdW is close kin to rev-vdW-DF2, so their agreement shows little. RPBE has no dispersion, so it binds large fragments too weakly, to the slab and to each other. A star marks what is adsorbed. Energies are electronic, with no zero-point energy unless they say so. PET-MAD ran with D3 dispersion. The slab is Rh64, with its lowest 32 atoms held, in a cell of 1.01 nm² by 27.5 Å, with a dipole correction. Its k-mesh is 2×2 shifted for structures and 3×3 shifted for energies, which are extrapolated from a Gaussian smearing of 0.2 eV. Each energy had a search for lower electronic states. rev-vdW-DF2's also tested for a magnet, and the other methods have spin only where it found one. In a bond or a structure the slab's atoms are marked (s) and the layer's (l), and z is from the slab's highest atom under the layer alone. Atoms count as bonded within 1.22 times the sum of their covalent radii plus 0.1 Å, and hollows of different stacking aren't told apart. Wavenumbers are with the slab held still, so by the reduced mass the stretch of a bond to one of its atoms is too low, by up to about half where that atom is much the lighter. The layer is held still too, so the stretch of a heavy atom's bond to one of its light atoms can be several times too low. The layer's copies are spectators, and whatever the equation names is added to them. Every structure has that same count, which stay whole on the slab but are arranged anew, and its energy is taken against the layer alone, as its own search arranged it, which needn't be the lowest way. What is added can squeeze the spectators into the rest of a small cell, which can cost more than on a wide face at this coverage. Only a metal atom that is added, bare or in a complex, may bond to spectators, and not if one of its ligands is their like. Any other bond to one counts as another species, and so as another step. Whether such a layer would form, or last at a process's temperature, isn't tested here. Each reactant and product is at its lowest found, in a cell of its own with the whole layer.", "the_layer_alone_in_rev-vdW-DF2": {"copies_by_their_bonds": {"Al to 3 Rh": 12}, "contacts_of_bonding_length_between_copies": {"Al–F": 12, "Al–Al": 16}}, "search": "The learned potential PET-MAD began 18 scans and 40 guesses with the bonds half made, tried tops in 64 further arrangements of the spectators, and refined the lowest. DFT tried 4 of its lowest paths, and a lower one may exist. Moves between sites, of the spectators too, are taken to be faster than the step.", "known_errors": ["Against 15 barriers of small molecules on Ru, Rh, Ir and NiAl, derived from measurements (three are those of functionals that match molecular beams, one of them RPBE), the mean absolute error was 0.41 eV (46% of the mean size) in rev-vdW-DF2, 0.50 (55%) in r²SCAN+rVV10, 0.35 (39%) in optB88-vdW and 0.16 (18%) in RPBE. On average rev-vdW-DF2 put the 7 from the gas 0.56 eV (77%) too low, the 5 splittings on the surface 0.29 eV (31%) too low and the 3 recombinations 0.28 eV (22%) too high. In rev-vdW-DF2, 29 differences between them of over 0.2 eV (0.87 on average) were 58% off, and 86% had the right sign. So rev-vdW-DF2 missed our pass mark (0.2 eV and 25%, with differences under 50% off and 85% right in sign). RPBE met it. Trends between faces are barely tested. No measured case had a halogen, a precursor or a large ligand, or was on Mo or a silicide.", "In all 26 whole reactions that were checked against tabulated enthalpies (of metal halides, carbonyls and RuO₄), all four methods put the way from the gaseous precursor to the film too far uphill, by a mean 1.6 to 1.9 eV a molecule (47% to 57% of the mean size). Their spread doesn't show this error, and how it's shared among the steps is unknown.", "That check is of clean faces. Among spectators only two values were checked, water's binding among O on Ru and CO's barrier to burning among O on Rh (with 0.44 of a layer, against the measured 0.5), and the mean absolute error was 0.18 eV (20% of the mean size) in rev-vdW-DF2, 0.33 (37%) in r²SCAN+rVV10, 0.18 (21%) in optB88-vdW and 0.27 (30%) in RPBE. These are too few for a pass.", "A lower arrangement may exist. A fragment that is no step's reactant has seldom had such a start.", "Of 161 random states and tops on covered faces, a search twice as long from another seed found one lower by over 0.1 eV for 29 (18%), by 1.12 eV at most, and only a higher one for 25. It found one for 1 of the 2 that had none.", "In 14 random cases with no spin in the narrower cells, VASP's r²SCAN+rVV10 gave the saddles' heights over their two ends within 0.008 eV of this program's on average (1.0% of their mean size), and 0.04 eV at worst."], "outcome": "On the lowest proposed path DFT couldn't converge this step's saddle, so the barrier is only an estimate, which may be too high or too low. The top is no stationary point: DFT relaxed it with its reacting coordinates held where PET-MAD's path was highest, and with springs on any other bond within the adsorbate that was about to part. Its distances from the slab were held too, as a first relaxation slid away from that point or was otherwise unsound. ", "top_above_the_reactants_eV": {"clean": {"rev-vdW-DF2": 1.11, "r²SCAN+rVV10": 1.25, "optB88-vdW": 1.07, "RPBE": 1.17}}, "top_above_the_products_eV": {"clean": {"rev-vdW-DF2": 0.82, "r²SCAN+rVV10": 0.97, "optB88-vdW": 0.8, "RPBE": 0.28}}, "reaction_energy_eV": {"covered": {"rev-vdW-DF2": 0.12, "r²SCAN+rVV10": 0.16, "optB88-vdW": 0.06, "RPBE": -0.33, "range": "0.49 eV, 293% of their mean size (0.10 eV without RPBE)", "signs": "differ, but only by RPBE's"}, "clean": {"rev-vdW-DF2": 0.29, "r²SCAN+rVV10": 0.28, "optB88-vdW": 0.27, "RPBE": 0.9}}, "in_rev-vdW-DF2": {"apart": {"Al(N(CH3)3)*": "Al to 3 Rh; Al to a spectator's Al (×4)", "Al*": "Al to 3 Rh; Al to a spectator's Al (×5); Al to a spectator's F", "N(CH3)3*": "it lies clear of the slab"}, "at_the_top": {"bonds_to_the_slab_Å": {"Al1–Rh(s)": [2.44, 2.48, 2.54]}, "own_bonds_Å": {"C2–N6": 1.46, "N6–C7": 1.45, "N6–C11": 1.45}, "bader_charge_e": "not given, as its basins were doubtful", "work_function_eV": {"the_layer_alone": 4.7, "with_it": 4.87}, "wavenumbers_cm-1": "19 32 42 46 82 99 208 258 272 272 276 334 341 414 416 816 1029 1031 1038 1080 1085 1152 1264 1265 1386 1392 1424 1425 1427 1432 1444 1455 1457 2816 2818 2831 2954 2955 2995 3004 3005 3043", "to_the_nearest_spectators_Å": ["Al1–Al(l) 2.54", "Al1–Al(l) 2.59", "Al1–Al(l) 2.78", "Al1–Al(l) 2.81"]}}, "notes": ["N(CH3)3* is bound differently on the clean face (N to 1 Rh), so the two faces' values are of unlike states.", "Where a top lies below the reactants or the products, the barrier is only the rise to the higher of those."], "run_times": ["a search for a fragment's layers with the learned potential PET-MAD (104 atoms): 2,125 s on 16 vCPUs (AMD EPYC).", "anneals by molecular dynamics, and relaxations with a learned potential, and not DFT (88 atoms): 116 s on one shared H100.", "relaxations with a learned potential, and not DFT (88 atoms): 1 s on one shared H100.", "rev-vdW-DF2 relaxation of a slab in our DFT code, 5 runs (88 atoms): 41 to 106 s each on 16 vCPUs (AMD EPYC).", "rev-vdW-DF2 single point on a slab in our DFT code, with a search for lower electronic states, 4 runs (88 to 102 atoms): 23 to 400 s each on 16 vCPUs (AMD EPYC).", "a search for a fragment's poses with the learned potential PET-MAD (78 atoms): 647 s on 16 vCPUs (Intel Xeon).", "a search for a step's saddles with the learned potential PET-MAD, 2 runs (78 to 102 atoms): 2,002 to 2,277 s each on 16 vCPUs (AMD EPYC, Intel Xeon).", "a search for a fragment's poses among spectators with the learned potential PET-MAD (102 atoms): 1,045 s on 16 vCPUs (AMD EPYC).", "rev-vdW-DF2 search for a saddle and its ends in our DFT code, with the learned potential PET-MAD choosing the steps, 2 runs (102 atoms): 1,558 to 2,084 s each on 16 vCPUs (AMD EPYC, Intel Xeon).", "r²SCAN+rVV10 single point on a slab in our DFT code, with a search for lower electronic states, 2 runs (88 to 102 atoms): 145 to 185 s each on 16 vCPUs (AMD EPYC).", "optB88-vdW single point on a slab in our DFT code, with a search for lower electronic states, 2 runs (88 to 102 atoms): 74 to 108 s each on 16 vCPUs (Intel Xeon).", "RPBE single point on a slab in our DFT code, with a search for lower electronic states, 2 runs (88 to 102 atoms): 66 to 109 s each on 16 vCPUs (AMD EPYC, Intel Xeon).", "rev-vdW-DF2 relaxation of a held top in our DFT code, with the learned potential PET-MAD choosing the steps (102 atoms): 197 s on 16 vCPUs (Intel Xeon).", "rev-vdW-DF2 force constants of an adsorbate by finite differences in our DFT code, 3 runs (102 atoms): 504 to 660 s each on 16 vCPUs (AMD EPYC)."]}